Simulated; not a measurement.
{"fragment": "Ru(acac)2(CO)2", "formula": "RuC12H14O6", "covered_by": "Si*, 20 in the cell, or 12.6 a nm²", "abbreviations": {"acac": "acetylacetonate, C5H7O2"}, "face": "Ru(0001)", "about": "Part of a network of reactions for the thermal atomic layer deposition of Ru on itself. The slab was cut from the crystal at rev-vdW-DF2's lattice (a = 2.711, c = 4.276 Å), and is 6.4 Å thick, with its lowest 50% of atoms held. In rev-vdW-DF2's tests of this slab with Cl, CO and an adatom, a finer k-mesh than the energies' moved an energy of adsorption by up to 0.01 eV (0.5%), a wider cell (where the site was the same) by 0.01 eV (0.6%), and more held layers by 0.07 eV (3.3%), where the percentages are of those energies' mean size.", "method": "Plane-wave PAW DFT in our DFT code. rev-vdW-DF2 made the structures and vibrations, from starts that learned potentials proposed, and r²SCAN+rVV10, optB88-vdW and RPBE are single points on those structures. optB88-vdW is close kin to rev-vdW-DF2, so their agreement shows little. RPBE has no dispersion, so it binds large fragments too weakly, to the slab and to each other. A star marks what is adsorbed. Energies are electronic, with no zero-point energy unless they say so. PET-MAD ran with D3 dispersion. The slab is Ru100, with its lowest 50 atoms held, in a cell of 1.59 nm² by 30 Å, with a dipole correction. Its k-mesh is 2×2 shifted for structures and 3×3 shifted for energies, which are extrapolated from a Gaussian smearing of 0.2 eV. Each energy had a search for lower electronic states. rev-vdW-DF2's also tested for a magnet, and the other methods have spin only where it found one. In a bond or a structure the slab's atoms are marked (s) and the layer's (l), and z is from the slab's highest atom under the layer alone. Atoms count as bonded within 1.22 times the sum of their covalent radii plus 0.1 Å, and hollows of different stacking aren't told apart. Wavenumbers are with the slab held still, so by the reduced mass the stretch of a bond to one of its atoms is too low, by up to about half where that atom is much the lighter. The layer is held still too, so the stretch of a heavy atom's bond to one of its light atoms can be several times too low. The layer serves as the surface. Its atoms stay near their places in the lowest arrangement found in which all touch the slab, and none of the slab's moves by over about 1.8 Å. Each energy is taken against that layer alone. Whatever the equation names is added to the whole layer. Whether such a layer would form, or last at a process's temperature, isn't tested here.", "the_layer_alone_in_rev-vdW-DF2": {"copies_by_their_bonds": {"Si to 3 Ru": 17, "Si to 2 Ru": 3}, "contacts_of_bonding_length_between_copies": {"Si–Si": 27}}, "known_errors": ["Against 9 binding energies of H, O and small molecules on Ru, Rh and Ir, derived from measurements, the mean absolute error was 0.33 eV (29% of the mean size) in rev-vdW-DF2, 0.49 (43%) in r²SCAN+rVV10, 0.33 (29%) in optB88-vdW and 0.29 (25%) in RPBE. In rev-vdW-DF2, all of them were too strong. RPBE's error is mostly that of NH₃ and two alkanes, which it binds too weakly or not at all. In rev-vdW-DF2, 7 differences between them of over 0.2 eV (0.61 on average) were 25% off, and 100% had the right sign. So rev-vdW-DF2 missed our pass mark (0.2 eV and 25%, with differences under 50% off and 85% right in sign). Trends between faces are barely tested. No measured case had a halogen, a precursor or a large ligand, or was on Mo or a compound.", "In all 26 whole reactions that were checked against tabulated enthalpies (of metal halides, carbonyls and RuO₄), all four methods put the way from the gaseous precursor to the film too far uphill, by a mean 1.6 to 1.9 eV a molecule (47% to 57% of the mean size). Their spread doesn't show this error, and how it's shared among the steps is unknown.", "That check is of clean faces. Among spectators only two values were checked, water's binding among O on Ru and CO's barrier to burning among O on Rh (with 0.44 of a layer, against the measured 0.5), and the mean absolute error was 0.18 eV (20% of the mean size) in rev-vdW-DF2, 0.33 (37%) in r²SCAN+rVV10, 0.18 (21%) in optB88-vdW and 0.27 (30%) in RPBE. These are too few for a pass.", "A lower arrangement may exist. A fragment that is no step's reactant has seldom had such a start.", "Of 161 random states and tops on covered faces, a search twice as long from another seed found one lower by over 0.1 eV for 29 (18%), by 1.12 eV at most, and only a higher one for 25. It found one for 1 of the 2 that had none.", "In 14 random cases with no spin in the narrower cells, VASP's r²SCAN+rVV10 gave the saddles' heights over their two ends within 0.008 eV of this program's on average (1.0% of their mean size), and 0.04 eV at worst."], "search": "The learned potential PET-MAD relaxed 112 starts, and then 96 changes to the lowest. The starts brought the free molecule down onto the layer, so a lower form may lie behind a barrier. Another learned potential relaxed the lowest again, with more starts. DFT relaxed 5 of the proposed structures. The given state is from one that was taken from the path of a step.", "reaction": "Ru(acac)2(CO)2(g) → Ru(acac)2(CO)2*", "its_energy_eV": {"covered": {"rev-vdW-DF2": -1.12, "optB88-vdW": -1.3, "signs": "differ, but only by RPBE's"}, "clean": {"rev-vdW-DF2": -2.88, "r²SCAN+rVV10": -3.7, "optB88-vdW": -2.76, "RPBE": 0.52}}, "rise_from_the_clean_face_eV": {"rev-vdW-DF2": 1.77, "optB88-vdW": 1.46, "signs": "agree"}, "in_rev-vdW-DF2": {"bonded": "C to 1 Si; O to 1 Si", "bonded_on_the_clean_face": "Ru to 1 Ru; O to 1 Ru (×3); C to 1 Ru (×2); H to 1 Ru; C to 2 Ru", "bonds_to_the_slab_Å": {"C30–Si(l)": [1.95], "O31–Si(l)": [1.71]}, "own_bonds_Å": {"C2–C6": 1.51, "Ru1–O7": 2.07, "C6–O7": 1.29, "C6–C8": 1.4, "C8–C10": 1.41, "C10–C11": 1.51, "Ru1–O15": 2.12, "C10–O15": 1.27, "C16–C20": 1.51, "Ru1–O21": 2.08, "C20–O21": 1.28, "C20–C22": 1.41, "C22–C24": 1.4, "C24–C25": 1.51, "Ru1–O29": 2.04, "C24–O29": 1.28, "Ru1–C30": 1.9, "C30–O31": 1.36, "Ru1–C32": 1.85, "C32–O33": 1.16}, "bader_charge_e": -1.49, "bader_charges_e": {"Ru1": 1.38, "C2": 0.01, "C6": 0.74, "O7": -1.09, "C8": -0.06, "C10": 0.79, "C11": 0.02, "O15": -1.11, "C16": 0.01, "C20": 0.77, "O21": -1.11, "C22": -0.05, "C24": 0.75, "C25": 0.02, "O29": -1.07, "C30": -0.18, "O31": -1.33, "C32": 0.92, "O33": -1.14}, "work_function_eV": {"the_layer_alone": 4.98, "with_it": 4.69}, "structure_Å": "Ru1 0.00 0.00 4.86; C2 -1.76 3.98 4.90; H3 -2.69 3.75 4.37; H4 -1.97 4.70 5.70; H5 -1.07 4.45 4.17; C6 -1.14 2.71 5.42; O7 -0.89 1.84 4.51; C8 -0.92 2.58 6.80; H9 -1.21 3.44 7.41; C10 -0.44 1.45 7.49; C11 -0.36 1.49 9.00; H12 0.67 1.26 9.31; H13 -1.00 0.69 9.41; H14 -0.66 2.45 9.41; O15 -0.06 0.36 6.95; C16 -3.76 -2.16 5.33; H17 -4.14 -2.01 4.30; H18 -4.28 -1.43 5.97; H19 -4.00 -3.18 5.64; C20 -2.28 -1.88 5.34; O21 -1.95 -0.67 5.11; C22 -1.38 -2.94 5.58; H23 -1.82 -3.92 5.76; C24 0.02 -2.87 5.58; C25 0.82 -4.12 5.82; H26 1.38 -4.37 4.90; H27 1.57 -3.94 6.61; H28 0.19 -4.98 6.09; O29 0.75 -1.83 5.37; C30 -0.10 -0.56 3.05; O31 -0.67 -1.77 2.84; C32 1.68 0.75 4.65; O33 2.73 1.24 4.54; Si(l) 0.39 0.29 1.36; Si(l) -1.03 -2.33 1.26"}, "doubts": ["Some of these results are doubtful; see the notes after them."], "notes_on_the_results": {"doubts": ["Ru(acac)2(CO)2* moves distant atoms of the slab or the layer by up to 0.69 Å, so its energy may include a change of the face itself.", "In rev-vdW-DF2 2 of 5 starts of Ru(acac)2(CO)2* didn't stay as they were. The lowest of those moved an atom of the surface by 1.8 Å, 0.32 eV above the given state."]}, "run_times": ["a search for a fragment's layers with the learned potential PET-MAD (137 atoms): 3,958 s on 16 vCPUs (AMD EPYC).", "anneals by molecular dynamics, and relaxations with a learned potential, and not DFT (120 atoms): 50 s on one shared H100.", "relaxations with a learned potential, and not DFT, 2 runs (120 to 153 atoms): 1 to 58 s each on one shared H100.", "rev-vdW-DF2 relaxation of a slab in our DFT code, 10 runs (120 to 153 atoms): 133 to 3,219 s each on 16 vCPUs (AMD EPYC, Intel Xeon).", "rev-vdW-DF2 single point on a slab in our DFT code, with a search for lower electronic states, 2 runs (120 atoms): 242 to 1,094 s each on 16 vCPUs (Intel Xeon).", "a search for a fragment's poses with the learned potential PET-MAD (153 atoms): 2,075 s on 16 vCPUs (AMD EPYC).", "a run of our DFT code that needed more memory, 2 runs (120 to 153 atoms): 539 to 1,000 s each on 16 vCPUs (Intel Xeon).", "rev-vdW-DF2 single point on a slab in our DFT code, with a search for lower electronic states, 2 runs (120 to 153 atoms): 745 to 1,443 s each on 32 vCPUs (AMD EPYC, Intel Xeon).", "r²SCAN+rVV10 single point on a slab in our DFT code, with a search for lower electronic states, 2 runs (120 to 153 atoms): 519 to 685 s each on 16 vCPUs (AMD EPYC).", "optB88-vdW single point on a slab in our DFT code, with a search for lower electronic states, 2 runs (120 to 153 atoms): 121 to 249 s each on 16 vCPUs (AMD EPYC).", "RPBE single point on a slab in our DFT code, with a search for lower electronic states, 2 runs (120 to 153 atoms): 141 to 242 s each on 16 vCPUs (AMD EPYC, Intel Xeon).", "rev-vdW-DF2 force constants of an adsorbate by finite differences in our DFT code, 6 runs (153 atoms): 1,716 to 6,689 s each on 16 vCPUs (AMD EPYC, Intel Xeon)."]}